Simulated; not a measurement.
{"material": "amorphous Hf₇₁Ta₂₉ oxide", "nominal_atomic_percent": {"Hf": 22.58, "O": 68.2, "Ta": 9.22}, "how_its_cells_were_made": "The learned potential PET-MAD-S 1.6 cooled 6 melts of about 101 atoms (starting temperature 4300 to 4500 K) at 94 to 99 K/ps, with its pressure corrected to DFT's, to 45% of their starting temperature, and then to 300 K in a few ps. VASP, in r²SCAN+rVV10 without spin, then relaxed each glass's atoms and volume at 0 K. Springs kept the hot anions from pairing. So fast a quench leaves more disorder than a real glass has, and the composition may really crystallise or unmix.", "cells": 6, "density": {"method": "The volume that VASP's r²SCAN+rVV10 gave after the learned potential's quench.", "known_error": "It was 4% from the measured density (root mean square) in 45 oxide glasses and dense films.", "g_per_cm3": 9.1}, "thermal_conductivity": {"method": "Calculated by the harmonic theory of Allen and Feldman, in r²SCAN+rVV10 without spin, by our plane-wave PAW DFT code. That relaxed each cell's atoms again at its volume, to 0.003 eV/Å, and found its force constants by perturbation theory, at 500 eV and Γ. They were interpolated to 4×4×4 wavevectors, with the long-ranged forces of the Born charges. A mode's diffusivity sums its couplings to the others by the heat flux, and we gave that sum's delta function a Gaussian's standard deviation of 1.1 to 1.2 meV, which is four spacings of the lower half of the modes. The modes have Bose–Einstein statistics, and the structure is frozen at every temperature. Anharmonicity, the long free paths of sound waves, any electrons' heat and a film's interfaces are left out.", "known_error": "It usually reads low, and it failed its check on films. For about 55 bulk oxide glasses at room temperature, it gave a median 0.8 of the measured value, and 0.65 to 1.1 for eight in ten. About a quarter of those were measured as diffusivities, which we multiplied by our own heat capacities. For 19 oxide and nitride films the median was 0.8 too, but that range was 0.5 to 1.6, and it predicted the changes between one laboratory's films no better than assuming none. In–Zn and In–Ga–Zn oxides read 0.45 to 0.75, and no oxide of Hf or Zr could be checked. Other temperatures are nearly unchecked, and the cold values can be much lower still, as Si₃N₄'s was at 100 K.", "numerical_tests": "In tests on three to fourteen oxide cells each, other k-points, a higher cutoff or HSE06 moved the value at 300 K by under 2%. Twice the atoms moved Al₂O₃'s by 2%, and SiO₂'s by −1 ± 8%. VASP's force constants, with our own sum, agreed within 3% in two cells.", "cautions": ["Some of these results are doubtful; see the notes after them."], "at_300_k_w_per_m_k": 0.829, "its_standard_error_over_the_cells": 0.02, "by_cell_at_300_k_w_per_m_k": {"1": 0.814, "2": 0.885, "3": 0.836, "4": 0.752, "5": 0.81, "6": 0.879}, "thermal_diffusivity_at_300_k_mm2_per_s": 0.331, "by_temperature_w_per_m_k": {"100 K": 0.408, "150 K": 0.562, "200 K": 0.679, "250 K": 0.766, "300 K": 0.829, "400 K": 0.91, "500 K": 0.956, "600 K": 0.984}, "notes_on_the_results": {"cautions": ["In cell 6, some interpolated modes away from Γ are imaginary, and are left out."]}}, "minimum_thermal_conductivity": {"method": "Cahill and Pohl's formula, for comparison, with the speeds of sound from Voigt's averages of VASP's r²SCAN+rVV10 elastic constants. For those a learned potential proposed how the ions follow a strain.", "known_error": "For about 75 oxides and nitrides, the value at 300 K was a median 1.0 times the measured one, and 0.7 to 1.6 for eight in ten. Such cells' Young's moduli average about a fifth under the measured ones, so the speeds are probably a tenth low.", "longitudinal_and_transverse_speeds_km_per_s": [4.65, 2.45], "at_300_k_w_per_m_k": 0.9, "at_high_temperature_w_per_m_k": 0.99}, "thermodynamics": {"method": "Our harmonic sums over the same r²SCAN+rVV10 modes of our DFT code, at constant volume.", "known_error": "They weren't checked against measurements. They leave out anharmonicity, expansion, the glass transition and the configurational entropy.", "heat_capacity_j_per_g_k": {"100 K": 0.117, "150 K": 0.173, "200 K": 0.217, "250 K": 0.251, "300 K": 0.275, "400 K": 0.307, "500 K": 0.326, "600 K": 0.337}, "vibrational_entropy_at_300_k_j_per_k_and_mole_of_atoms": 20.2, "zero_point_energy_mev_per_atom": 69.2}, "vibrations": {"method": "Our sums over the same harmonic r²SCAN+rVV10 modes and Allen–Feldman diffusivities of our DFT code, with the cells pooled. A participation ratio is 1 where all atoms share a mode's energy equally.", "known_error": "They weren't checked against measurements. In four cells of various glasses, VASP's wavenumbers agreed within about 5 cm⁻¹ (root mean square). So small a cell describes the lowest band poorly, and overstates a localised mode's participation ratio.", "columns": ["per cent of the modes", "their mean diffusivity in mm²/s", "per cent of the conductivity at 300 K", "their mean participation ratio at Γ", "per cent of the infrared intensity at Γ, by the Born charges of every cell"], "by_wavenumber_per_cm": {"0 to 100": [10.3, 0.503, 20.6, 0.24, 0.8], "100 to 200": [19.0, 0.365, 26.8, 0.3, 4.7], "200 to 300": [15.2, 0.258, 14.1, 0.35, 16.7], "300 to 400": [13.0, 0.31, 13.0, 0.34, 24.5], "400 to 500": [13.4, 0.286, 10.7, 0.31, 18.9], "500 to 600": [10.6, 0.284, 7.1, 0.26, 14.5], "600 to 700": [8.2, 0.294, 4.6, 0.26, 11.1], "700 to 800": [5.7, 0.289, 2.5, 0.23, 4.7], "800 to 900": [3.8, 0.144, 0.6, 0.12, 3.2], "900 to 1000": [0.8, 0.078, 0.1, 0.04, 0.7], "1000 to 1100": [0.1, 0.012, 0.0, 0.02, 0.1]}}, "dielectric_response": {"method": "Perturbation theory in r²SCAN+rVV10 by our DFT code, on a shifted 2×2×2 mesh, with the ions' part from the harmonic modes at Γ. One soft mode can dominate that part in a cell, so these are medians over every cell.", "known_error": "These weren't themselves checked against measurements. In 356 oxide cells both constants were a median 2% above those of a method in VASP, whose static constant erred by about 25% against measured oxides. That one was 1.6 to 1.8 times too high for five of nine films with much La or Zr, and only 0.4 to 0.6 of the four highest measured constants, those of Nb₂O₅, SrTa₂O₆, LaLuO₃ and a bismuth borate.", "electronic_dielectric_constant": 4.44, "static_dielectric_constant": 20.3, "mean_born_charges_e": {"Hf": 5.13, "O": -2.5, "Ta": 5.88}}, "run_times": ["r²SCAN+rVV10 relaxation, perturbation theory with a field and Allen–Feldman sums in our DFT code, 6 runs (97 to 104 atoms): 668 to 979 s each on 16 vCPUs (AMD EPYC)."]}